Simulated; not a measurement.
{"formula": "Ca3Au2Zn3", "space_group": "Cmcm", "property": "relaxed structure and formation energy", "method": {"name": "r²SCAN", "program": "our DFT code", "known_error": "On alloys and other crystals with few anions or none in our tests, it missed measured formation enthalpies by 0.05 eV per atom and volumes by 1.5% on average. Its competing phases and elements may have used any of our builds. Put on one zero, their energies agreed within 0.13 meV per atom in nine of ten, but about one magnetic run in fifty ended in another state."}, "notes": ["A learned potential took the relaxation's first steps, and DFT finished it. No distortion of lower symmetry was looked for, except any that an order of spins or orbitals brings, so the crystal may be unstable against one.", "The values with spin–orbit coupling rest on a further run, with no atom moved. All the others leave it out. In our tests on six compounds, our DFT code and VASP differed by 0.01 eV per atom on average in the coupling's effect on the formation energy.", "The hull is built from a list of measured and predicted phases of these elements, in the same method. Most of those were relaxed by a learned potential and then loosely by DFT, which in a few left the potential's cell as it was.", "In our tests the cohesive energies of 22 transition metals missed by 0.4 eV per atom on average, and a compound carries its elements' errors in proportion.", "The states at the Fermi level are averaged over about 0.1 eV.", "A label such as Ca1 counts that element's sites, in the structure's order.", "The formation energy is relative to fcc Ca, fcc Au and hcp Zn.", "Our list of phases has no other structure of this formula, so none was compared."], "structure": {"cell": {"a": 4.399, "b": 10.659, "c": 15.315}, "sites": [["Ca", "4c", 0, 0.1282, 0.25], ["Ca", "8f", 0, 0.4113, 0.1053], ["Au", "8f", 0, 0.2948, 0.6041], ["Zn", "4c", 0, 0.8348, 0.25], ["Zn", "8f", 0, 0.1158, 0.0363]], "relaxed_in": "r²SCAN", "before_relaxation": {"source": "a calculated one from the Alexandria database", "space_group": "Cmcm", "cell": {"a": 4.494, "b": 10.693, "c": 15.369}, "sites": [["Ca", "4c", 0, 0.1295, 0.25], ["Ca", "8f", 0, 0.4115, 0.1055], ["Au", "8f", 0, 0.2953, 0.6039], ["Zn", "4c", 0, 0.8384, 0.25], ["Zn", "8f", 0, 0.1151, 0.0363]]}}, "values": {"formation_energy_eV_per_atom": -0.553, "energy_above_hull_meV_per_atom": 27, "cohesive_energy_eV_per_atom": 2.74, "band_gap_eV": 0.0, "states_at_fermi_level_per_eV_per_atom": 0.56, "unenhanced_sommerfeld_coefficient_mJ_per_K2_per_mol_of_atoms": 1.31, "density_g_per_cm3": 6.57, "volume_Å3_per_atom": 22.44, "magnetic_order": "none", "formation_energy_with_spin_orbit_eV_per_atom": -0.566, "band_gap_with_spin_orbit_eV": 0.0, "states_at_fermi_level_with_spin_orbit_per_eV_per_atom": 0.53, "dimensions_of_bonding": 3, "is_polar": false, "nearest_neighbours_Å": {"Au–Zn": 2.61, "Ca–Zn": 3.1}, "neighbours": {"Ca1": "5 Zn (2 at 3.11, 1 at 3.13 and 2 at 3.28 Å), 4 Au at 3.24 Å and 6 Ca (2 at 3.74 and 4 at 3.89 Å)", "Ca2": "7 Zn at 3.10 to 3.32 Å, 4 Au (2 at 3.11, 1 at 3.13 and 1 at 3.44 Å) and 4 Ca (2 at 3.74 and 2 at 3.89 Å)", "Au": "4 Zn (2 at 2.61, 1 at 2.63 and 1 at 2.87 Å) and 6 Ca at 3.11 to 3.44 Å", "Zn1": "2 Au at 2.63 Å (117° apart) and 7 Ca (2 at 3.11, 1 at 3.13 and 4 at 3.23 Å)", "Zn2": "3 Au (2 at 2.61 and 1 at 2.87 Å), 1 Zn at 2.71 Å and 6 Ca at 3.10 to 3.32 Å"}, "shortest_distances_of_other_pairs_Å": {"Au–Au": 3.99}, "lowest_mixture_of_other_formulas": [{"formula": "CaZn2", "space_group": "Imma", "share_of_atoms": 0.375, "formation_energy_eV_per_atom": -0.318, "structure_is_from": "the Materials Project"}, {"formula": "CaAuZn", "space_group": "Pnma", "share_of_atoms": 0.375, "formation_energy_eV_per_atom": -0.66, "structure_is_by_analogy": true}, {"formula": "CaAu", "space_group": "P2_1/m", "share_of_atoms": 0.25, "formation_energy_eV_per_atom": -0.853, "structure_is_by_analogy": true}], "energy_above_that_mixture_meV_per_atom": 27}, "notes_on_the_results": {"notes": ["No lower state came from starting with parallel or opposed spins."]}, "run_times": {"relaxation_and_ground_state": ["The learned potential PET-MAD, first guess at the structure, which DFT may not use (16 atoms): 19 s on 4 vCPUs (AMD EPYC).", "Our DFT code, r²SCAN single point, 2 runs (16 atoms): 15 s (96 k-points, light settings) and 32 s (30 k-points, spin-polarised) on 4 vCPUs (AMD EPYC).", "Our DFT code, r²SCAN single point, 9 runs: from 13 s (16 atoms, 96 k-points, spin-polarised, light settings) to 44 s (32 atoms, 48 k-points, spin-polarised, light settings) on 16 vCPUs (AMD EPYC), summing to 3.5 min.", "Our DFT code, r²SCAN relaxation, 2 runs (16 atoms): 21 s (120 k-points, 6 steps) and 25 s (288 k-points, 5 steps) on 16 vCPUs (AMD EPYC).", "Our DFT code, r²SCAN single point with band energies (16 atoms, 180 k-points, bands at 147 k-points): 30 s on 16 vCPUs (AMD EPYC).", "Our DFT code, r²SCAN single point with density of states (16 atoms, 54 k-points, 432-point k-mesh for the density of states): 20 s on 16 vCPUs (AMD EPYC).", "Our DFT code, r²SCAN+SOC single point with density of states (16 atoms, 54 k-points, 432-point k-mesh for the density of states): 76 s on 16 vCPUs (AMD EPYC).", "Together these used 1.8 vCPU-hours."]}}